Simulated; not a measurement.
{"formula": "Cd2SnSiAs4", "space_group": "I-42m", "property": "lattice thermal conductivity", "of": {"temperature_K": 300}, "method": {"name": "the phonons' Boltzmann equation with three-phonon, four-phonon and isotope scattering but none by electrons, and wave-like tunnelling between branches, on forces from r²SCAN+rVV10", "program": "The DFT code, phono3py 4.13 and FourPhonon 1.3, with our own scripts for the force constants", "known_error": "In our test of r²SCAN near 300 K on 44 crystals that are bonded in three dimensions, it lay typically 13% above single crystals' measured values and 50% above polycrystals', and one in ten was off by a factor of 2. None of those was a metal or a magnet, or held hydrogen."}, "notes": ["Sn and Si are ordered here on sites with like surroundings, over which a real sample may mix them at random. The conductivity is the ordered model's. Scattering by disorder is left out, so the disordered alloy's may be several times lower, above all where it mixes unlike masses.", "The conductivity is a mean over directions, for the perfect lattice as it is at 0 K, whether or not that survives to this temperature.", "The force constants were fitted to the forces in 140 randomly displaced supercells, without the long-range forces of Born charges, which need a gap.", "The strongest bonds set the cubic forces' share, which says little of a loosely held atom.", "The carriers' medians are weighted by the heat that each mode carries, and that of the free path needn't be the product of the other two. These medians follow whichever modes still carry the heat, so more scattering can raise them.", "Branches are counted from the lowest at each wavevector.", "The phonons' mesh has 1,210 wavevectors, and a listed mode's share of the heat is that of all its equivalent wavevectors together. The modes nearest Γ also stand for the longer waves that the mesh misses, so their shares, and those of the lowest frequencies, depend on the mesh. The four-phonon rates are sampled at random, so the lifetime and share of a mode that is scattered mostly that way can be far off.", "Tunnelling between branches is in the conductivity, and is left out of the shares of the heat and of the medians.", "The grains' walls are taken to scatter every phonon. The values by axis within one grain have the bulk crystal's tunnelling.", "The heat capacity and the diffusivity too are the vibrations' alone.", "The supercells' electrons are smeared by 0.2 eV, which weakens any anomaly that comes from the Fermi surface.", "Wavevectors q are in the reciprocal axes of the conventional cell.", "The values leave out spin–orbit coupling."], "caution": "Some of these results are doubtful; see the notes after them.", "structure": {"cell": {"a": 5.803, "c": 12.229}, "sites": [["Cd", "4d", 0, 0.5, 0.25], ["Sn", "2a", 0, 0, 0], ["Si", "2b", 0, 0, 0.5], ["As", "8i", 0.2289, 0.2289, 0.3814]], "relaxed_in": "r²SCAN+rVV10", "starting_structure": "a calculated one from the Alexandria database"}, "values": {"conductivity_W_per_m_K": 5.7, "conductivity_by_axis_W_per_m_K": {"a": 6.4, "b": 6.4, "c": 4.3}, "isotopically_pure_conductivity_W_per_m_K": 5.8, "conductivity_in_100_nm_grains_W_per_m_K": 2.9, "conductivity_by_axis_within_one_100_nm_grain_W_per_m_K": {"a": 3.5, "b": 3.5, "c": 1.9}, "frequency_below_which_heat_is_carried_in_100_nm_grains_cm-1": {"50%": 47, "90%": 110}, "percent_of_heat_by_the_lowest_three_branches_in_100_nm_grains": 51, "lattice_thermal_diffusivity_mm2_per_s": 3.8, "isochoric_heat_capacity_MJ_per_m3_K": 1.5, "heat_carriers": {"median_free_path_nm": 85, "median_speed_km_per_s": 1.9, "median_lifetime_ps": 45, "percent_of_heat_capacity_that_carries_half_the_heat": 0.79}, "frequency_below_which_heat_is_carried_cm-1": {"50%": 32, "90%": 83}, "percent_of_heat_by_frequency_cm-1": {"0 to 20": 23, "20 to 40": 40, "40 to 60": 16, "60 to 80": 9, "80 to 100": 5, "100 to 120": 3, "over 120": 4}, "percent_of_heat_by_branch": {"1": 27, "2": 25, "3": 20, "4": 3, "5": 4, "6": 4, "7 to 24": 17}, "modes_that_carry_the_most_heat": [{"branch": 3, "at": "q = (1/11, 0, 0)", "equivalent_wavevectors": 4, "frequency_cm-1": 20, "speed_km_per_s": 3.9, "lifetime_ps": 190, "percent_of_heat": 5.9}, {"branch": 1, "at": "q = (1/11, 0, 0)", "equivalent_wavevectors": 4, "frequency_cm-1": 13, "speed_km_per_s": 2.4, "lifetime_ps": 340, "percent_of_heat": 4.2}, {"branch": 2, "at": "q = (1/11, 0, 0)", "equivalent_wavevectors": 4, "frequency_cm-1": 13, "speed_km_per_s": 2.4, "lifetime_ps": 340, "percent_of_heat": 4.2}, {"branch": 3, "at": "q = (1/11, 0, 1/5)", "equivalent_wavevectors": 8, "frequency_cm-1": 32, "speed_km_per_s": 3.9, "lifetime_ps": 51, "percent_of_heat": 3.0}, {"branch": 1, "at": "q = (1/11, 0, 1/5)", "equivalent_wavevectors": 8, "frequency_cm-1": 14, "speed_km_per_s": 1.7, "lifetime_ps": 230, "percent_of_heat": 2.6}, {"branch": 2, "at": "q = (1/11, 0, 1/5)", "equivalent_wavevectors": 8, "frequency_cm-1": 18, "speed_km_per_s": 2.3, "lifetime_ps": 130, "percent_of_heat": 2.6}, {"branch": 3, "at": "q = (0, 0, 1/5)", "equivalent_wavevectors": 2, "frequency_cm-1": 23, "speed_km_per_s": 4.1, "lifetime_ps": 130, "percent_of_heat": 2.4}, {"branch": 3, "at": "q = (1/11, 1/11, 0)", "equivalent_wavevectors": 4, "frequency_cm-1": 31, "speed_km_per_s": 3.9, "lifetime_ps": 70, "percent_of_heat": 1.9}], "heat_capacity_weighted_anharmonic_linewidth_percent_of_frequency": 1.2, "cubic_forces_at_classical_thermal_displacements_percent_of_harmonic": 19, "four_phonon_percent_of_heat_carrying_phonons_scattering": 16, "tunnelling_percent_of_conductivity": 1}, "ground_state": {"method": "r²SCAN+rVV10", "program": "dft", "energy_above_hull_meV_per_atom": 48, "magnetic_order": "none"}, "notes_on_the_results": {"notes": ["In r²SCAN+rVV10 the crystal has no gap, or one of under 0.1 eV. Heat that electrons carry, which is most of a good metal's, is left out, and so is their scattering of phonons. In our test, InAs, InSb and black phosphorus, whose calculated gaps are under 0.1 eV, came within 13% of their measured conductivities. Cu, TiC and θ-TaN came within 15% of the lattice's part in published calculations that have that scattering, but W was 4 times as high. Al was about 2 to 3.5 times as high as published even without it. TiN, HfN, TaC and NbC, which were checked for their high values, were 4 to 9 times as high as published lattice parts.", "The conductivity would be 21% higher without four-phonon scattering, and 1% lower in the relaxation-time approximation.", "Our own correction for the longest sound waves, which phono3py's mesh samples poorly, gives 14% of the conductivity.", "By the fitted force constants, the lowest optical mode at Γ is 48 cm⁻¹, moving the atoms mostly perpendicular to c, with 35% of its kinetic energy on As, 34% on Cd and 27% on Sn; and the lowest mode of the waves that double the cell, at q = (1/2, 1/2, 0), is 31 cm⁻¹, moving the atoms mostly perpendicular to c, with 68% of its kinetic energy on Cd and 32% on As. Under 40 cm⁻¹ the fit can be off by tens of cm⁻¹, and can hide a weak instability.", "A separate calculation of its harmonic spectrum, by frozen waves, found no imaginary mode at its own wavevectors.", "The remaining notes are on the crystal's structure and ground state.", "Another structure of this formula, one from OQMD in space group I-4, lies 46 meV per atom below the crystal.", "The ground state's bands, in r²SCAN+rVV10, touch or overlap only slightly, and that functional can close a real gap."]}, "run_times": {"this_property": ["Drawing of randomly displaced supercells: 2 s on 4 vCPUs (AMD EPYC).", "r²SCAN+rVV10 single point, 144 runs: from 17 s (24 atoms, 32 k-points) to 1.7 min (40 atoms, 32 k-points) on 16 vCPUs (AMD EPYC), summing to 78 min.", "phono3py and FourPhonon, phonon Boltzmann transport with three-phonon scattering and randomly sampled four-phonon processes, after a fit of force constants to given forces (8 atoms, 1,210 three-phonon q-points): 2.3 min on 16 vCPUs (Intel Xeon).", "Together these used 21 vCPU-hours."]}}